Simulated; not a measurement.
{"formula": "Co4Al13", "space_group": "C2/m", "property": "plasma frequency and Fermi velocity", "method": {"name": "r²SCAN", "program": "The DFT code and BoltzTraP2 26.3.1", "known_error": "In our tests on 28 metals, its plasma frequencies missed the measured ones by 13% in the median and were mostly too high, most of all in the magnets Fe and FeSn, at 1.7 and 2.6 times the measured."}, "notes": ["BoltzTraP2 interpolated the bands from 614 irreducible k-points. The sums over the Fermi surface are at 300 K, without spin–orbit coupling. The plasma frequency is Drude's, unscreened. All electrons are taken to have one mean free path λ, which isn't calculated. Correlations that make electrons heavier are left out.", "The remaining notes are on the crystal's structure and ground state.", "r²SCAN puts the magnetic metals Cr, Fe and Co too low in energy beside many of their compounds, so one that has been made can seem unstable, most of all where that element is among its competing phases."], "structure": {"cell": {"a": 16.837, "b": 4.096, "c": 7.66, "beta": 116.29}, "sites": [["Co", "4i", 0.2054, 0, 0.6951], ["Co", "4i", 0.4879, 0, 0.7705], ["Al", "2a", 0, 0, 0], ["Al", "4i", 0.085, 0, 0.3787], ["Al", "4i", 0.0929, 0, 0.8154], ["Al", "4i", 0.2454, 0, 0.1171], ["Al", "4i", 0.2987, 0, 0.5201], ["Al", "4i", 0.3734, 0, 0.9096], ["Al", "4i", 0.4158, 0, 0.3959]], "relaxed_in": "r²SCAN", "starting_structure": "a calculated one from the Open Quantum Materials Database"}, "values": {"plasma_frequency_eV": 3.24, "rms_fermi_velocity_1e5_m_per_s": 5.07, "resistivity_times_mean_free_path_1e-16_ohm_m2": 25.3, "lowest_plasma_frequency_eV": 2.81, "highest_plasma_frequency_eV": 3.71, "resistivity_times_mean_free_path_along_best_axis_1e-16_ohm_m2": 19.9, "resistivity_times_mean_free_path_along_worst_axis_1e-16_ohm_m2": 36.3}, "ground_state": {"method": "r²SCAN", "program": "dft", "energy_above_hull_meV_per_atom": 49, "magnetic_order": "none"}, "notes_on_the_results": {"notes": ["The plasma frequency is 3.71 eV along b, 3.15 at 9° from c and 2.81 at 9° from the normal to the bc plane, with a root mean square of 3.24. On their own k-mesh, these sums have 0.22 states per eV and atom at the Fermi level.", "The resistivity times λ is 19.9 × 10⁻¹⁶ Ω m² along b, 24.6 at 6° from c and 36.3 at 6° from the normal to the bc plane, with a harmonic mean of 25.3.", "The remaining notes are on the crystal's structure and ground state.", "Another structure of this formula, in space group Pnnm, lies 43 meV per atom below the crystal."]}, "run_times": {"this_property": ["r²SCAN single point with band energies, 5 runs (17 atoms, 200 k-points): from 10 s (bands at 85 k-points) to 29 s (bands at 282 k-points) on 16 vCPUs (AMD EPYC), summing to 87 s.", "BoltzTraP2, band interpolation and Boltzmann transport, 3 runs (17 atoms, 6 bands): from 4 s (85 irreducible k-points) to 6 s (614 irreducible k-points) on 4 vCPUs (AMD EPYC), summing to 15 s.", "Together these used 24 vCPU-minutes."]}}